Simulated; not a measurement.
{"formula": "Na3BeAlSi2O8", "space_group": "P2_12_12", "property": "electric field gradients and quadrupole couplings", "method": {"name": "r²SCAN", "program": "dft", "known_error": "In our tests on 74 crystals, 83 quadrupole couplings of various elements lay typically 10% from the measured ones, and within 25% four times in five, though small ones can be far off."}, "notes": ["The gradients are for atoms at rest. Vzz is the tensor's principal value of largest size. A coupling is the size of eQVzz/h, for the isotope's tabulated quadrupole moment Q (Stone, IAEA, INDC(NDS)-0833, 2021). A site's number counts its element's sites in the structure's order.", "The remaining notes are on the crystal's structure and ground state.", "The gap in r²SCAN is typically 20 to 30% too narrow, by our tests."], "caution": "Some of these results are doubtful; see the notes after them.", "structure": {"cell": {"a": 6.843, "b": 7.173, "c": 7.282}, "sites": [["Na", "2a", 0, 0, 0.0332], ["Na", "4c", 0.2488, 0.213, 0.6765], ["Be", "2a", 0, 0, 0.4319], ["Al", "2b", 0, 0.5, 0.9648], ["Si", "4c", 0.2359, 0.8025, 0.7402], ["O", "4c", 0.0438, 0.6975, 0.8291], ["O", "4c", 0.0822, 0.1638, 0.2928], ["O", "4c", 0.174, 0.914, 0.5573], ["O", "4c", 0.2036, 0.4607, 0.1048]], "relaxed_in": "r²SCAN", "starting_structure": "a calculated one from the Materials Project"}, "values": {"sites": {"Na1": {"Vzz_1e21_V_per_m2": 1.01, "asymmetry": 0.07, "isotope": "23Na", "quadrupole_coupling_size_MHz": 2.54, "highest_NQR_line_MHz": 1.27}, "Na2": {"Vzz_1e21_V_per_m2": -1.26, "asymmetry": 0.59, "isotope": "23Na", "quadrupole_coupling_size_MHz": 3.17, "highest_NQR_line_MHz": 1.67}, "Be": {"Vzz_1e21_V_per_m2": 0.046, "asymmetry": 0.4, "isotope": "9Be", "quadrupole_coupling_size_MHz": 0.059, "highest_NQR_line_MHz": 0.03}, "Al": {"Vzz_1e21_V_per_m2": 0.33, "asymmetry": 0.07, "Vzz_axis": "at 37° to its shortest bond (to O)", "isotope": "27Al", "quadrupole_coupling_size_MHz": 1.18, "highest_NQR_line_MHz": 0.354}, "Si": {"Vzz_1e21_V_per_m2": 1.85, "asymmetry": 0.91}, "O1": {"Vzz_1e21_V_per_m2": 6.0, "asymmetry": 0.34, "isotope": "17O", "quadrupole_coupling_size_MHz": 3.72, "highest_NQR_line_MHz": 1.09}, "O2": {"Vzz_1e21_V_per_m2": 5.71, "asymmetry": 0.27, "isotope": "17O", "quadrupole_coupling_size_MHz": 3.54, "highest_NQR_line_MHz": 1.05}, "O3": {"Vzz_1e21_V_per_m2": 6.15, "asymmetry": 0.08, "isotope": "17O", "quadrupole_coupling_size_MHz": 3.81, "highest_NQR_line_MHz": 1.14}, "O4": {"Vzz_1e21_V_per_m2": 5.87, "asymmetry": 0.24, "isotope": "17O", "quadrupole_coupling_size_MHz": 3.63, "highest_NQR_line_MHz": 1.08}}}, "ground_state": {"method": "r²SCAN", "program": "dft", "energy_above_hull_meV_per_atom": 0, "magnetic_order": "none"}, "notes_on_the_results": {"notes": ["Among the atoms of Al, Vzz lies along 2 different directions.", "By Löwdin's projections, Al's p orbital along the axis of Vzz holds 0.40 electrons, and the two across it 0.40 each on average. These counts move charge from anions to cations, so they compare only between sites with like neighbours, and to about 0.03 electron. In our tests an imbalance of under 0.2 electron followed the gradient poorly.", "Where the asymmetry is near 1, Vzz's sign and axis say little."]}, "run_times": {"this_property": ["r²SCAN single point with electric field gradients (30 atoms, 120 k-points): 12 s on 16 vCPUs (AMD EPYC).", "r²SCAN single point (30 atoms, 120 k-points): 16 s on 16 vCPUs (AMD EPYC).", "Together these used 7.5 vCPU-minutes."]}}